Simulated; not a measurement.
{"series": "Cu(P(CH3)3)(acac)* → Cu(CH3C(O)CHC(CH2)O)(P(CH3)3)* + H* (acac is acetylacetonate, C5H7O2) on θ-CuAl₂(001)", "what_changes": "the layer that covers the face", "about": "These values are gathered from the members' own records, and the series may have further members that aren't given here. A pair of members is compared in the methods that have both. The methods disagree on it if two put it in opposite orders, each by more than any stated margin, and it's otherwise too close to tell if one is within that margin. Signs are counted likewise. A percentage is null where the mean size is within the margin. Agreement between methods doesn't show that they're right.", "quantities": [{"quantity": "the top above the free molecule, in eV", "methods_and_checks": ["Plane-wave PAW DFT. rev-vdW-DF2 made the structures and vibrations, from starts that learned potentials proposed, and r²SCAN+rVV10, optB88-vdW and RPBE are single points on those structures. optB88-vdW is close kin to rev-vdW-DF2, so their agreement shows little. RPBE has no dispersion, so it binds large fragments too weakly, to the slab and to each other. A star marks what is adsorbed. Energies are electronic, with no zero-point energy unless they say so. PET-MAD ran with D3 dispersion. A covered cell keeps its whole layer, and no barrier to getting through that is counted. Against 15 barriers of small molecules on Ru, Rh, Ir and NiAl, derived from measurements (three are those of functionals that match molecular beams, one of them RPBE), the mean absolute error was 0.41 eV (46% of the mean size) in rev-vdW-DF2, 0.50 (55%) in r²SCAN+rVV10, 0.35 (39%) in optB88-vdW and 0.16 (18%) in RPBE. On average rev-vdW-DF2 put the 7 from the gas 0.56 eV (77%) too low, the 5 splittings on the surface 0.29 eV (31%) too low and the 3 recombinations 0.28 eV (22%) too high. In rev-vdW-DF2, 29 differences between them of over 0.2 eV (0.87 on average) were 58% off, and 86% had the right sign. So rev-vdW-DF2 missed our pass mark (0.2 eV and 25%, with differences under 50% off and 85% right in sign). RPBE met it. Trends between faces are barely tested. No measured case had a halogen, a precursor or a large ligand, or was on Mo or a silicide. That check is of clean faces. Among spectators only two values were checked, water's binding among O on Ru and CO's barrier to burning among O on Rh (with 0.44 of a layer, against the measured 0.5), and the mean absolute error was 0.18 eV (20% of the mean size) in rev-vdW-DF2, 0.33 (37%) in r²SCAN+rVV10, 0.18 (21%) in optB88-vdW and 0.27 (30%) in RPBE. These are too few for a pass."], "members": [{"member": "none", "r²SCAN+rVV10": -2.16, "optB88-vdW": -2.19, "RPBE": 0.01}, {"member": "acac*, 3 in the cell, or 1.6 a nm² (acac is acetylacetonate, C5H7O2)", "note": "Its own record lists doubts.", "rev-vdW-DF2": -2.04, "r²SCAN+rVV10": -2.27, "optB88-vdW": -2.41, "RPBE": 0.72}, {"member": "CH3CH(CH2)CH3*, 5 in the cell, or 2.7 a nm² (CH3CH(CH2)CH3 is isobutyl, C4H9)", "note": "Its own record lists doubts. ", "r²SCAN+rVV10": -2.34, "optB88-vdW": -2.31, "RPBE": 1.68}, {"member": "C2H5*, 10 in the cell, or 5.5 a nm²", "note": "Its own record lists doubts. ", "r²SCAN+rVV10": 0.22, "optB88-vdW": 0.51, "RPBE": 4.69}, {"member": "CH3*, 10 in the cell, or 5.5 a nm²", "note": "Its own record lists doubts. ", "rev-vdW-DF2": -1.38, "r²SCAN+rVV10": -1.78, "optB88-vdW": -1.63, "RPBE": 1.93}, {"member": "Al*, 29 in the cell, or 15.9 a nm²", "note": "Its own record lists doubts.", "rev-vdW-DF2": -1.62, "optB88-vdW": -1.8, "RPBE": 0.35}, {"member": "H*, 30 in the cell, or 16.4 a nm²", "note": "Its own record lists doubts. ", "rev-vdW-DF2": -0.12, "r²SCAN+rVV10": -0.75, "optB88-vdW": 0.01, "RPBE": 2.76}, {"member": "Cu*, 40 in the cell, or 21.9 a nm²", "note": "Its own record lists doubts. ", "rev-vdW-DF2": -1.76, "r²SCAN+rVV10": -2.53, "optB88-vdW": -1.86, "RPBE": 0.83}]}]}